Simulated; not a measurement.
{"material": "amorphous Si₆₉Mg₂₃B₈ oxynitride with 5% N", "family": "silicate glasses and oxynitrides", "design": {"base": "Si", "second": "B", "second_percent": 8, "third": "Mg", "third_percent": 23, "fourth": null, "fourth_percent": 0, "nitrogen": 5}, "nominal_atomic_percent": {"B": 2.98, "Mg": 8.56, "N": 3.14, "O": 59.66, "Si": 25.67}, "method": "One cell of this glass, which learned potentials quenched from the melt and DFT then relaxed. One cell's values scatter about the glass's. Springs kept the hot anions from pairing. So fast a quench leaves more disorder than a real glass has, and the composition may really crystallise or unmix. VASP then calculated the cells in r²SCAN+rVV10 at one k-point, without spin. A cell counts as relaxed if no force is over 0.15 eV/Å. A learned potential proposes how the ions follow a strain or a field, and directions in which it slides are pinned. That can leave one cell's modulus a fifth too high. The moduli are Voigt's averages, an upper bound. Neighbours are counted within 1.32 times the cation's usual distance to its three nearest anions, and their means are over the cations. The mean bond length averages each kind of bond's median. The formation energy is from the elements' crystals and molecules, whose runs had their own cutoff and k-meshes, with no correction. The electrons' responses are plain r²SCAN's. The spectrum is of independent electrons on a finer mesh, with the empty bands raised by HSE06's shift. Tauc's line is fitted where α is 30,000 to 200,000 per cm, and no gap is given where it ends well below the cells' lowest transitions. The index is at 633 nm, from ε∞ in a finite field, with that spectrum's dispersion.", "check_against_measurements": {"summary": "Against measurements on dense films and bulk glasses of oxides and oxynitrides, this method's mean error, and its root-mean-square error in a change, were: density 1% low and 5% (45 cases); Young's modulus 18% low and 21% (29 cases); index 1% high and 3% (34 cases); dielectric constant κ 3% low and 37% (76 cases); Tauc gap 13% low and 23% (31 cases, and 1 with no value). Over amorphous materials of all sorts, they were 1% high and 2% for 50 bond lengths, and 1% high and 13% for 53 coordination numbers. No formation energy or thermal conductivity was compared.", "properties": {"density": {"bar": "met", "least_change_taken_as_resolved": "12%"}, "Young's modulus": {"bar": "missed, with an error in a change of 21% (23% among films), against a bar of 11% and 64% for predicting no change", "least_change_taken_as_resolved": "26%"}, "refractive index": {"bar": "missed, with an error in a change of 4.1% among films, against a bar of 3.5% and 19% for predicting no change", "least_change_taken_as_resolved": "7%"}, "dielectric constant κ": {"bar": "missed, with an error in a change of 37% (45% among films), against a bar of 15% and 90% for predicting no change", "least_change_taken_as_resolved": "57%"}, "Tauc gap": {"bar": "missed, with an error in a change of 23%, against a bar of 9% and 39% for predicting no change", "least_change_taken_as_resolved": "26%"}, "mean bond length": {"bar": "missed, with an error in a change of 2.7% among films, against a bar of 2% and 22% for predicting no change", "least_change_taken_as_resolved": "4%"}, "mean coordination number": {"bar": "missed, with an error in a change of 13% (15% among films), against a bar of 10% and 69% for predicting no change", "least_change_taken_as_resolved": "17%"}}}, "atoms_in_the_cell": {"B": 3, "Mg": 9, "N": 3, "O": 61, "Si": 26}, "density_g_per_cm3": 2.332, "youngs_modulus_gpa": 71.126, "mean_coordination": 4.026, "mean_bond_length_angstrom": 1.722, "formation_energy_ev_per_atom": -2.814, "static_dielectric_constant": 5.014, "refractive_index": 1.515, "tauc_gap_ev": 6.278, "bulk_modulus_gpa": 43.964, "shear_modulus_gpa": 28.904, "electronic_dielectric_constant": 2.267, "hse06_gap_between_levels_at_gamma_ev": 4.91, "failures": [], "structure_from_the_learned_potential": {"cubic_cell_side_angstrom": 11.286, "positions_angstrom": {"B": [[3.212, 3.776, 8.574], [1.389, 8.967, 8.29], [1.676, 11.097, 0.051]], "Mg": [[0.655, 3.502, 7.678], [5.417, 5.414, 0.321], [4.244, 11.166, 3.009], [6.076, 1.834, 4.308], [3.963, 7.199, 5.379], [3.153, 6.325, 8.061], [5.329, 8.887, 1.211], [2.524, 1.989, 4.992], [0.517, 10.725, 2.626]], "N": [[1.426, 9.725, 0.381], [10.389, 8.133, 0.305], [6.387, 2.572, 8.757]], "O": [[4.032, 10.445, 1.096], [1.073, 3.251, 1.897], [2.66, 4.428, 3.911], [3.895, 6.04, 10.589], [7.98, 11.037, 6.909], [5.431, 1.871, 2.501], [10.19, 9.783, 2.442], [9.232, 10.694, 0.143], [8.717, 5.142, 7.889], [6.152, 7.041, 1.037], [7.922, 8.83, 1.25], [10.449, 2.7, 5.416], [5.616, 9.592, 3.002], [4.345, 4.244, 7.942], [8.881, 4.839, 5.288], [9.927, 11.279, 5.335], [1.087, 1.448, 8.108], [7.902, 4.122, 10.313], [4.156, 6.593, 3.604], [1.389, 0.705, 1.071], [2.289, 8.042, 8.149], [0.221, 5.083, 5.007], [0.867, 2.464, 10.393], [7.766, 1.285, 4.727], [2.544, 5.726, 1.601], [7.523, 1.539, 11.05], [1.849, 3.432, 6.095], [7.271, 7.546, 3.425], [2.758, 1.463, 3.186], [3.361, 2.473, 0.893], [7.434, 6.8, 6.406], [6.732, 8.862, 7.87], [10.071, 3.965, 3.072], [3.447, 8.035, 1.029], [2.324, 9.844, 2.94], [11.02, 5.401, 1.067], [5.161, 2.257, 6.34], [4.836, 0.33, 4.877], [5.702, 8.454, 5.383], [2.1, 4.535, 8.577], [10.101, 3.018, 0.552], [7.538, 10.814, 9.417], [9.617, 6.026, 10.211], [5.465, 11.101, 7.582], [5.743, 3.389, 0.15], [9.759, 1.246, 9.806], [2.502, 6.075, 6.039], [7.775, 9.864, 4.601], [8.678, 6.31, 1.445], [4.695, 4.439, 2.112], [3.126, 0.691, 6.756], [2.196, 0.208, 10.136], [4.847, 6.998, 7.197], [1.3, 10.086, 7.406], [0.984, 0.811, 5.605], [0.399, 9.008, 9.282], [1.453, 7.117, 10.872], [3.259, 2.502, 9.143], [10.322, 3.689, 9.182], [11.232, 1.174, 3.303], [6.592, 4.311, 6.543]], "Si": [[1.837, 4.844, 5.29], [8.306, 11.215, 5.324], [10.901, 3.903, 1.685], [4.824, 2.902, 1.464], [6.6, 8.911, 4.061], [2.823, 6.665, 0.305], [0.58, 8.493, 10.799], [1.568, 0.286, 7.018], [10.84, 1.198, 4.813], [6.853, 2.82, 10.284], [8.482, 0.388, 10.415], [1.948, 1.668, 9.52], [2.093, 2.008, 1.831], [4.725, 0.654, 6.44], [10.537, 2.534, 10.368], [10.208, 4.152, 4.669], [3.51, 5.375, 2.863], [6.189, 7.758, 6.821], [9.466, 9.402, 1.113], [7.516, 7.356, 1.838], [5.69, 3.344, 7.519], [2.775, 9.482, 1.449], [6.935, 10.469, 7.959], [9.064, 4.771, 9.396], [9.968, 6.484, 0.451], [7.893, 5.265, 6.5]]}}, "structure_relaxed_by_dft": {"cubic_cell_side_angstrom": 11.249, "positions_angstrom": {"B": [[3.239, 3.784, 8.569], [1.38, 8.967, 8.249], [1.676, 11.043, 0.057]], "Mg": [[0.654, 3.54, 7.721], [5.432, 5.377, 0.292], [4.247, 11.126, 3.003], [6.076, 1.817, 4.276], [3.935, 7.192, 5.371], [3.117, 6.322, 8.026], [5.303, 8.859, 1.184], [2.476, 2.078, 4.96], [0.522, 10.69, 2.686]], "N": [[1.431, 9.67, 0.376], [10.358, 8.096, 0.317], [6.388, 2.521, 8.701]], "O": [[3.997, 10.403, 1.108], [1.061, 3.234, 1.914], [2.69, 4.37, 3.938], [3.889, 5.987, 10.559], [7.87, 11.052, 6.841], [5.409, 1.816, 2.473], [10.167, 9.743, 2.467], [9.214, 10.648, 0.153], [8.709, 5.114, 7.844], [6.122, 7.014, 1.021], [7.902, 8.792, 1.274], [10.368, 2.721, 5.389], [5.593, 9.54, 2.978], [4.363, 4.23, 7.906], [8.846, 4.885, 5.236], [9.897, 11.23, 5.348], [1.111, 1.483, 8.094], [7.863, 4.113, 10.266], [4.163, 6.549, 3.612], [1.379, 0.68, 1.086], [2.302, 8.059, 8.099], [0.219, 5.091, 4.899], [0.887, 2.468, 10.382], [7.797, 1.284, 4.613], [2.535, 5.674, 1.619], [7.52, 1.533, 11.021], [1.787, 3.467, 6.117], [7.228, 7.487, 3.43], [2.75, 1.436, 3.194], [3.335, 2.451, 0.885], [7.41, 6.804, 6.405], [6.688, 8.855, 7.856], [9.979, 3.94, 3.035], [3.427, 7.982, 1.035], [2.304, 9.781, 2.97], [10.991, 5.372, 1.058], [5.161, 2.253, 6.278], [4.902, 0.267, 4.862], [5.661, 8.436, 5.372], [2.128, 4.552, 8.583], [10.053, 2.987, 0.55], [7.534, 10.784, 9.377], [9.588, 6.008, 10.167], [5.393, 11.077, 7.6], [5.714, 3.348, 0.127], [9.755, 1.223, 9.76], [2.463, 6.09, 6.02], [7.762, 9.807, 4.572], [8.639, 6.267, 1.438], [4.7, 4.394, 2.109], [3.11, 0.729, 6.674], [2.206, 0.211, 10.114], [4.82, 6.969, 7.19], [1.281, 10.097, 7.378], [0.954, 0.869, 5.588], [0.388, 8.975, 9.242], [1.447, 7.066, 10.827], [3.287, 2.509, 9.145], [10.302, 3.67, 9.155], [11.162, 1.187, 3.29], [6.587, 4.3, 6.5]], "Si": [[1.808, 4.854, 5.271], [8.275, 11.177, 5.271], [10.852, 3.876, 1.678], [4.808, 2.863, 1.444], [6.569, 8.868, 4.048], [2.81, 6.607, 0.312], [0.579, 8.451, 10.759], [1.557, 0.329, 6.98], [10.762, 1.218, 4.802], [6.832, 2.792, 10.232], [8.476, 0.38, 10.385], [1.973, 1.674, 9.509], [2.076, 1.985, 1.838], [4.713, 0.651, 6.403], [10.52, 2.513, 10.339], [10.153, 4.162, 4.621], [3.523, 5.325, 2.868], [6.153, 7.745, 6.813], [9.448, 9.364, 1.133], [7.481, 7.315, 1.84], [5.697, 3.322, 7.474], [2.749, 9.423, 1.473], [6.883, 10.466, 7.935], [9.038, 4.751, 9.355], [9.934, 6.452, 0.452], [7.874, 5.269, 6.466]]}}, "run_times": ["melt and quench on the learned potential PET-MAD-S 1.6 (with VASP's single points, to correct its pressure), 6 runs (97 to 102 atoms): 2,776 to 3,602 s each on 4 vCPUs (Intel Xeon).", "r²SCAN+rVV10 relaxation in VASP, 6 runs (97 to 102 atoms): 209 to 412 s each on 16 vCPUs (AMD EPYC, Intel Xeon).", "r²SCAN response to a field in VASP, 4 runs (97 to 102 atoms): 581 to 1,886 s each on 16 vCPUs (AMD EPYC, Intel Xeon).", "r²SCAN+rVV10 force constants in VASP, 4 runs (97 to 102 atoms): 391 to 982 s each on 16 vCPUs (AMD EPYC, Intel Xeon).", "r²SCAN+rVV10 elastic constants in VASP, 6 runs (97 to 102 atoms): 545 to 1,047 s each on 16 vCPUs (AMD EPYC, Intel Xeon).", "HSE06 levels in VASP, 4 runs (97 to 102 atoms): 104 to 149 s each on 16 vCPUs (AMD EPYC, Intel Xeon).", "r²SCAN optical spectrum in VASP, 4 runs (97 to 102 atoms): 282 to 427 s each on 16 vCPUs (AMD EPYC, Intel Xeon)."]}